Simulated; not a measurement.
{"formula": "SrVMoO6", "space_group": "P1", "property": "refractive index and optical absorption", "method": {"name": "r²SCAN+U by independent particles, moved to HSE06's gap, without excitons, local fields, phonons or spin–orbit coupling", "program": "dft", "known_error": "We have no test on magnets, and in our tests on 54 other crystals with direct gaps over 1.2 eV, it missed the refractive index measured below the gap by 3% on average."}, "notes": ["The onsets share the error of HSE06's gap. In our tests on seven magnetic oxides of Ti or V, HSE06's gap was 0.9 to 2.2 eV wider than the measured one.", "Coordinates of k are in the reciprocal axes of the conventional cell.", "The remaining notes are on the crystal's structure and ground state.", "r²SCAN+U can choose the wrong magnetic order, or give one to a crystal that really has none.", "A U can give moments to a compound with one d electron that really has none, as it does the metal SrVO₃, and VO₂, whose ions really pair."], "caution": "Some of these results are doubtful; see the notes after them.", "values": {"refractive_index_at_long_wavelengths": 2.11, "electronic_permittivity": 4.45, "refractive_index_at_589_nm": 2.2, "refractive_index_at_589_nm_by_polarisation": {"at 10° from c": 2.0, "nearly perpendicular to the ac plane": 2.24, "at 15° from a": 2.34}, "birefringence_at_long_wavelengths": 0.284, "birefringence_at_589_nm": 0.346, "abbe_number": null, "onset_of_direct_absorption_at_1_per_μm_eV": 2.64, "onset_above_band_gap_eV": 0.07, "onset_of_direct_absorption_at_10_per_μm_eV": 4.85, "direct_absorption_at_589_nm_per_μm": 0, "efficiency_of_an_ideal_solar_cell_0.5_μm_thick_by_direct_absorption_percent": 9.4}, "structure": {"cell": {"a": 5.067, "b": 5.121, "c": 5.338, "alpha": 90.75, "beta": 91.43, "gamma": 118.07}, "sites": [["Sr", "1a", 0, 0, 0], ["V", "1a", 0.3291, 0.6701, 0.4457], ["Mo", "1a", 0.6563, 0.317, 0.5235], ["O", "1a", 0.0035, 0.3673, 0.678], ["O", "1a", 0.0034, 0.6081, 0.284], ["O", "1a", 0.3802, 0.0017, 0.6888], ["O", "1a", 0.4078, 0.3837, 0.2757], ["O", "1a", 0.6221, 0.6167, 0.6872], ["O", "1a", 0.6173, -0.0036, 0.2845]], "relaxed_in": "r²SCAN+U (U = 1 eV on V and 2.7 eV on Mo)", "starting_structure": "a calculated one from the Alexandria database"}, "ground_state": {"method": "r²SCAN+U", "program": "dft", "energy_above_hull_meV_per_atom": 94, "magnetic_order": "ferromagnetic", "kind_of_order_is_decided_in_this_method": false}, "notes_on_the_results": {"notes": ["Every transition is moved up by 1.39 eV, which makes the least direct gap 2.62 eV, as in HSE06. The band gap in HSE06 is 2.57 eV, and without phonons nothing is absorbed between the two.", "The transition across r²SCAN+U's least direct gap, at the zone-boundary point k = (−0.5, 0.5, 0.5), is weak: its Kane energy 2|p|²/m is 0.02 eV, as a mean over polarisations. No transition at that point up to 3.0 eV higher has a mean Kane energy of 1 eV.", "The polarisations' onsets lie close together: their spread, from where one reaches 1 per μm to where all do, is 0.07 eV.", "Up to 10 eV, the mean ε₂, smoothed by 0.1 eV, has 5 peaks, of which the lowest in energy and the most prominent are 0.67 at 3.1 eV, 6.0 at 5.8 eV, 4.6 at 8.3 eV and 4.7 at 9.2 eV.", "The mean index rises by 0.1183 from 656 to 486 nm, for an Abbe number of 10.1, which doesn't count, since the crystal absorbs at or near those wavelengths.", "Sunlight (AM1.5G) offers 5.4 mA/cm² above the band gap of 2.57 eV, of which a film 500 nm thick on a mirror, with no reflection at its front, absorbs 4.5. With only the radiative loss of a perfect absorber with that gap, a film's efficiency would be 9.4%. That is as uncertain as the absorption near the edge.", "The shift exceeds the gap that it corrects, so the strength of the absorption near the edge is uncertain. Where that absorption is strong, the index is uncertain too, even at long wavelengths. In a magnet one shift for all transitions is crude, and those within an ion's own shell, which colour many such crystals, are missing.", "The remaining notes are on the crystal's structure and ground state.", "The magnetic order is undecided, since the lowest states are too close to rank with confidence."]}, "run_times": {"this_property": ["HSE06 single point with band energies (9 atoms, 60 k-points, bands at 9 k-points, spin-polarised): 30 s on 16 vCPUs (AMD EPYC).", "r²SCAN+U single point with independent-particle optics (9 atoms, 384 k-points, 80 bands, k·p interpolation between the k-points, spin-polarised): 66 s on 16 vCPUs (AMD EPYC).", "r²SCAN+U single point with independent-particle optics (9 atoms, 384 k-points, 1 k-point for the optics, 28 empty bands, spin-polarised): 82 s on 16 vCPUs (AMD EPYC).", "Together these used 47 vCPU-minutes."]}}